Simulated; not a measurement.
{"step": "AlH3(N(CH3)3)* → AlH2(N(CH3)3)* + H*", "covered_by": "dmbd*, 3 in the cell, or 1.9 a nm²", "abbreviations": {"dmbd": "2,3-dimethylbutadiene, C6H10"}, "face": "RuAl(100)", "about": "Part of a network of reactions for the thermal atomic layer deposition of RuAl on itself. The slab was cut from the crystal at rev-vdW-DF2's lattice (a = 2.993 Å), and is 8.8 Å thick, with its lowest 57% of atoms held and Al outermost. In rev-vdW-DF2 it had the lowest surface energy of 8 endings of 5 low-index faces that aren't polar, each in its smallest cell, at chemical potentials midway between those of the film's equilibria with its two neighbouring solids. In rev-vdW-DF2's tests of this slab with Cl, CO and an adatom, a finer k-mesh than the energies' moved an energy of adsorption by up to 0.02 eV (0.9%), a wider cell (where the site was the same) by 0.02 eV (0.9%), and more held layers by 0.02 eV (1.2%), where the percentages are of those energies' mean size.", "method": "Plane-wave PAW DFT in our DFT code. rev-vdW-DF2 made the structures and vibrations, from starts that learned potentials proposed, and r²SCAN+rVV10, optB88-vdW and RPBE are single points on those structures. optB88-vdW is close kin to rev-vdW-DF2, so their agreement shows little. RPBE has no dispersion, so it binds large fragments too weakly, to the slab and to each other. A star marks what is adsorbed. Energies are electronic, with no zero-point energy unless they say so. PET-MAD ran with D3 dispersion. The slab is Al72Ru54, with its lowest 72 atoms held, in a cell of 1.61 nm² by 27.5 Å, with a dipole correction. Its k-mesh is 2×2 shifted for structures and 3×3 for energies, which are extrapolated from a Gaussian smearing of 0.2 eV. Each energy had a search for lower electronic states. rev-vdW-DF2's also tested for a magnet, and the other methods have spin only where it found one. In a bond or a structure the slab's atoms are marked (s) and the layer's (l), and z is from the slab's highest atom under the layer alone. Atoms count as bonded within 1.22 times the sum of their covalent radii plus 0.1 Å, and hollows of different stacking aren't told apart. Wavenumbers are with the slab held still, so by the reduced mass the stretch of a bond to one of its atoms is too low, by up to about half where that atom is much the lighter. The layer is held still too, so the stretch of a heavy atom's bond to one of its light atoms can be several times too low. The layer's copies are spectators, and whatever the equation names is added to them. Every structure has that same count, which stay whole on the slab but are arranged anew, and its energy is taken against the layer alone, as its own search arranged it, which needn't be the lowest way. What is added can squeeze the spectators into the rest of a small cell, which can cost more than on a wide face at this coverage. Only a metal atom that is added, bare or in a complex, may bond to spectators, and not if one of its ligands is their like. Any other bond to one counts as another species, and so as another step. Whether such a layer would form, or last at a process's temperature, isn't tested here. Each reactant and product is at its lowest found, in a cell of its own with the whole layer. But AlH3(N(CH3)3)* was sought by landing the free molecule, so a lower form may lie behind a barrier. A path may pass through such a form, and the values still count from the given one.", "the_layer_alone_in_rev-vdW-DF2": {"copies_by_their_bonds": {"C to 1 Al (×3)": 2, "C to 1 Al (×2)": 1}}, "search": "The learned potential PET-MAD began 18 scans and 40 guesses with the bonds half made, tried tops in 64 further arrangements of the spectators, and refined the lowest. DFT tried 3 of its lowest paths, and a lower one may exist. Moves between sites, of the spectators too, are taken to be faster than the step.", "known_errors": ["Against 15 barriers of small molecules on Ru, Rh, Ir and NiAl, derived from measurements (three are those of functionals that match molecular beams, one of them RPBE), the mean absolute error was 0.41 eV (46% of the mean size) in rev-vdW-DF2, 0.50 (55%) in r²SCAN+rVV10, 0.35 (39%) in optB88-vdW and 0.16 (18%) in RPBE. On average rev-vdW-DF2 put the 7 from the gas 0.56 eV (77%) too low, the 5 splittings on the surface 0.29 eV (31%) too low and the 3 recombinations 0.28 eV (22%) too high. In rev-vdW-DF2, 29 differences between them of over 0.2 eV (0.87 on average) were 58% off, and 86% had the right sign. So rev-vdW-DF2 missed our pass mark (0.2 eV and 25%, with differences under 50% off and 85% right in sign). RPBE met it. Trends between faces are barely tested. No measured case had a halogen, a precursor or a large ligand, or was on Mo or a silicide.", "In all 26 whole reactions that were checked against tabulated enthalpies (of metal halides, carbonyls and RuO₄), all four methods put the way from the gaseous precursor to the film too far uphill, by a mean 1.6 to 1.9 eV a molecule (47% to 57% of the mean size). Their spread doesn't show this error, and how it's shared among the steps is unknown.", "That check is of clean faces. Among spectators only two values were checked, water's binding among O on Ru and CO's barrier to burning among O on Rh (with 0.44 of a layer, against the measured 0.5), and the mean absolute error was 0.18 eV (20% of the mean size) in rev-vdW-DF2, 0.33 (37%) in r²SCAN+rVV10, 0.18 (21%) in optB88-vdW and 0.27 (30%) in RPBE. These are too few for a pass.", "A lower arrangement may exist. A fragment that is no step's reactant has seldom had such a start.", "Of 161 random states and tops on covered faces, a search twice as long from another seed found one lower by over 0.1 eV for 29 (18%), by 1.12 eV at most, and only a higher one for 25. It found one for 1 of the 2 that had none.", "In 14 random cases with no spin in the narrower cells, VASP's r²SCAN+rVV10 gave the saddles' heights over their two ends within 0.008 eV of this program's on average (1.0% of their mean size), and 0.04 eV at worst."], "outcome": "The top is a saddle that was converged on DFT's forces, with a negative curvature along its mode. DFT relaxations from its two sides gave the structures before and after it. Those could stop at 0.05 eV/Å, so either may be a shelf and no true minimum.", "top_above_the_reactants_eV": {"covered": {"rev-vdW-DF2": 1.14, "r²SCAN+rVV10": 1.27, "optB88-vdW": 1.12, "RPBE": 1.15, "range": "0.15 eV, 13% of their mean size (0.15 eV without RPBE)"}, "clean": {"rev-vdW-DF2": 0.88, "r²SCAN+rVV10": 1.01, "optB88-vdW": 0.86, "RPBE": 0.84}}, "top_above_the_free_molecule_eV": {"covered": {"rev-vdW-DF2": -0.9, "r²SCAN+rVV10": -0.96, "optB88-vdW": -1.0, "RPBE": 0.17, "range": "1.17 eV, 154% of their mean size (0.10 eV without RPBE)", "signs": "differ, but only by RPBE's"}, "clean": {"rev-vdW-DF2": -1.23, "r²SCAN+rVV10": -1.32, "optB88-vdW": -1.21, "RPBE": -0.44}}, "rise_of_the_top_from_the_clean_face_eV": {"rev-vdW-DF2": 0.33, "r²SCAN+rVV10": 0.36, "optB88-vdW": 0.21, "RPBE": 0.61, "range": "0.40 eV, 106% of their mean size (0.15 eV without RPBE)", "signs": "agree"}, "entrance": "PET-MAD pressed the molecule through the layer onto the slab and lifted it off in several ways, and DFT relaxed only the highest point of the lowest one or two, with the height of its centre held and springs that keep its bonds from stretching far, which can raise it. A point whose layer then moved by over 0.8 Å is passed over, so the easiest way in may be lower. It lay 5.0 Å from the slab, and at -0.34 eV against the free molecule in rev-vdW-DF2. So no clear barrier over the gas was seen, but the potential may hide one further in. The layer moved by up to 0.3 Å in that relaxation, so a point further in may lie higher.", "rates": {"about": "By transition-state theory, at kT/h over the highest in free energy of the top and the two sides, with no tunnelling, diffusion or count of equivalent paths. Where two fragments meet, a constant is per site, and is to be multiplied by both coverages. The adsorbate's atoms vibrate harmonically on a rigid slab, with imaginary modes and those under 50 cm⁻¹ raised to that, which understates the entropy of what is loosely bound. They leave out the layer's own vibrations and the entropy of its arrangements. The products apart have no energy here, so no rise to them is counted.", "°C": [200, 300, 400], "forward": {"rev-vdW-DF2_zero_point_change_to_the_top_eV": -0.08, "rev-vdW-DF2_prefactor_over_the_top_at_300_°C_per_s": "1.2e+13", "log10_rate_constant_per_s": {"rev-vdW-DF2": [1.7, 3.7, 5.2], "r²SCAN+rVV10": [0.3, 2.6, 4.2], "optB88-vdW": [1.9, 4.0, 5.4], "RPBE": [1.6, 3.7, 5.1], "range": [1.6, 1.4, 1.2], "range_without_RPBE": [1.6, 1.4, 1.2]}}, "from_the_gas": {"about": "Of an ideal gas that is trapped at every collision, and then either leaves or takes this step, on 15 sites a nm². It assumes a free way to where the path begins, which may be a ready hole in the layer, so the real chance may be orders of magnitude lower.", "collisions_per_site_and_s_at_10_Pa": [8600.0, 7800.0, 7200.0], "log10_chance_per_collision_if_the_way_in_is_free": {"rev-vdW-DF2": [0.0, 0.0, 0.0], "r²SCAN+rVV10": [0.0, 0.0, 0.0], "optB88-vdW": [0.0, 0.0, 0.0], "RPBE": [-7.5, -7.0, -6.7], "range": [7.5, 7.0, 6.7], "range_without_RPBE": [0.0, 0.0, 0.0]}}}, "in_rev-vdW-DF2": {"apart": {"AlH3(N(CH3)3)*": "Al to 4 Al and 1 Ru; H to 1 Al (×3)", "H*": "H to 1 Ru"}, "along_the_path": {"before": {"eV_against_the_top_on_the_structures_mesh": -1.14, "parting_Al1–H17_Å": 1.8, "bonded": "Al to 4 Al and 1 Ru; H to 1 Al (×3)"}, "top": {"eV_against_the_top_on_the_structures_mesh": 0.0, "parting_Al1–H17_Å": 3.72, "bonded": "Al to 4 Al and 1 Ru; H to 1 Al (×3)"}, "after": {"eV_against_the_top_on_the_structures_mesh": -0.28, "parting_Al1–H17_Å": 4.89, "bonded": "Al to 4 Al and 1 Ru; H to 1 Al (×3)"}}, "at_the_top": {"bonds_to_the_slab_Å": {"Al1–Ru(s)": [2.5], "Al1–Al(s)": [2.55, 2.56, 2.94, 2.96], "H15–Al(s)": [1.82], "H16–Al(s)": [1.82], "H17–Al(s)": [1.73]}, "own_bonds_Å": {"Al1–N6": 2.06, "C2–N6": 1.48, "N6–C7": 1.49, "N6–C11": 1.49, "Al1–H15": 1.72, "Al1–H16": 1.72}, "bader_charge_e": -0.54, "bader_charges_e": {"Al1": 1.9, "C2": 0.27, "N6": -1.14, "C7": 0.28, "C11": 0.28}, "work_function_eV": {"the_layer_alone": 3.53, "with_it": 3.04}, "wavenumbers_cm-1": "364i 44 71 89 141 178 185 255 274 287 307 314 378 410 416 509 561 624 670 799 972 978 1033 1077 1081 1101 1207 1214 1221 1228 1312 1379 1390 1393 1410 1414 1420 1429 1432 1445 1451 1454 2923 2930 2933 3005 3008 3015 3042 3043 3046", "to_the_nearest_spectators_Å": ["H3–H(l) 2.05", "H4–H(l) 2.21", "H16–H(l) 3.34"], "structure_Å": "Al1 0.00 0.00 1.29; C2 1.63 -1.58 3.15; H3 2.49 -1.10 2.66; H4 1.34 -2.46 2.55; H5 1.91 -1.89 4.17; N6 0.50 -0.62 3.19; C7 0.91 0.57 4.00; H8 1.19 0.25 5.01; H9 1.77 1.06 3.51; H10 0.08 1.28 4.05; C11 -0.67 -1.28 3.83; H12 -1.50 -0.56 3.91; H13 -1.00 -2.12 3.20; H14 -0.39 -1.65 4.83; H15 -1.69 -0.09 1.57; H16 0.13 1.69 1.60; H17 3.51 1.22 1.27; Ru(s) 0.25 -0.22 -1.18; Al(s) 0.23 2.08 -0.18; Al(s) 2.53 -0.14 -0.23; Al(s) -2.07 -0.21 -0.20; Al(s) 0.22 -2.49 -0.27; Al(s) 4.35 1.81 -0.13; H(l) 4.20 0.01 2.85; H(l) 2.74 -4.18 2.59; H(l) -1.86 4.16 2.62"}}, "notes": ["Some of the clean face's values are from a cell of another width."], "run_times": ["a search for a fragment's layers with the learned potential PET-MAD (270 atoms): 7,916 s on 16 vCPUs (AMD EPYC).", "anneals by molecular dynamics, and relaxations with a learned potential, and not DFT (174 atoms): 69 s on one shared H100.", "relaxations with a learned potential, and not DFT (174 atoms): 2 s on one shared H100.", "rev-vdW-DF2 relaxation of a slab in our DFT code, 4 runs (174 atoms): 307 to 465 s each on 16 vCPUs (AMD EPYC).", "rev-vdW-DF2 single point on a slab in our DFT code, with a search for lower electronic states, 3 runs (174 to 191 atoms): 55 to 433 s each on 16 vCPUs (AMD EPYC, Intel Xeon).", "a search for a fragment's poses with the learned potential PET-MAD (143 atoms): 1,242 s on 16 vCPUs (AMD EPYC).", "a search for a step's saddles with the learned potential PET-MAD, 2 runs (143 to 191 atoms): 2,850 to 5,666 s each on 16 vCPUs (AMD EPYC, Intel Xeon).", "a search for a fragment's poses among spectators with the learned potential PET-MAD (191 atoms): 2,839 s on 16 vCPUs (AMD EPYC).", "rev-vdW-DF2 search for a saddle and its ends in our DFT code, with the learned potential PET-MAD choosing the steps (191 atoms): 2,024 s on 16 vCPUs (AMD EPYC).", "r²SCAN+rVV10 single point on a slab in our DFT code, with a search for lower electronic states, 2 runs (174 to 191 atoms): 285 to 309 s each on 16 vCPUs (AMD EPYC).", "optB88-vdW single point on a slab in our DFT code, with a search for lower electronic states, 2 runs (174 to 191 atoms): 110 s each on 16 vCPUs (AMD EPYC).", "RPBE single point on a slab in our DFT code, with a search for lower electronic states, 2 runs (174 to 191 atoms): 67 to 84 s each on 16 vCPUs (AMD EPYC).", "rev-vdW-DF2 force constants of an adsorbate by finite differences in our DFT code, 3 runs (191 atoms): 1,035 to 2,651 s each on 16 vCPUs (AMD EPYC, Intel Xeon)."]}